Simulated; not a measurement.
{"formula": "Ba2RuIr3O12", "space_group": "Cm", "property": "Bader charges", "method": {"name": "r²SCAN, with Bader's analysis of the density", "program": "our DFT code", "known_error": "In our tests on over 100 crystals, our DFT code's and VASP's mean charges of an element differed by 0.01 e in the median, and by about 0.3 e at most, in perchlorates, where our DFT code's match a calculation with all the electrons."}, "notes": ["Sites are numbered by element in the order of the structure's list, and are given only where an element's atoms differ by 0.05 e or more.", "A Bader charge is not an oxidation state: in a salt it's usually smaller, and in an alloy it also counts how the atoms share the space.", "Our own script averages the atoms' charges, and gives any maximum of the density on a bond between two like atoms of a non-metal or metalloid to those atoms.", "Electrons between the atoms, as in an electride, count as an atom's unless the density has a maximum there.", "The values leave out spin–orbit coupling.", "The remaining notes are on the crystal's structure and ground state.", "Without a U, r²SCAN can turn an insulating oxide or halide with moments into a metal.", "The magnetic orders were compared without spin–orbit coupling, which is strong on Ru and Ir, and can change which is lowest.", "r²SCAN can give a metal moments that are too large, or that the real one lacks, and can choose the wrong order."], "caution": "The crystal's structure or ground state is in some doubt; see the notes after the results.", "values": {"mean_charges_e": {"Ba": 1.68, "Ru": 2.18, "Ir": 2.1, "O": -0.99}, "charges_of_unlike_sites_e": {"O1": -1.03, "O2": -1.04, "O3": -0.93, "O4": -0.91, "O5": -0.97, "O6": -1.01, "O7": -1.04, "O8": -0.95}, "mean_basin_volumes_Å3": {"Ba": 28.0, "Ru": 9.6, "Ir": 11.3, "O": 12.9}}, "structure": {"cell": {"a": 12.342, "b": 7.058, "c": 7.116, "beta": 125.01}, "sites": [["Ba", "2a", 0, 0, 0], ["Ba", "2a", 0.246, 0, 0.7615], ["Ru", "2a", 0.579, 0, 0.7693], ["Ir", "2a", 0.5805, 0, 0.2739], ["Ir", "4b", 0.3298, 0.2529, 0.2772], ["O", "2a", 0.2548, 0, 0.1774], ["O", "2a", 0.5045, 0, 0.9489], ["O", "2a", 0.6469, 0, 0.5878], ["O", "2a", 0.9039, 0, 0.3703], ["O", "4b", 0.197, 0.285, 0.3395], ["O", "4b", 0.2051, 0.3046, 0.9529], ["O", "4b", 0.4493, 0.2043, 0.182], ["O", "4b", 0.4555, 0.1966, 0.596]], "relaxed_in": "r²SCAN", "starting_structure": "a calculated one from the Alexandria database"}, "ground_state": {"method": "r²SCAN", "program": "our DFT code", "energy_above_hull_meV_per_atom": 54, "magnetic_order": "antiferromagnetic"}, "notes_on_the_results": {"notes": ["The remaining notes are on the crystal's structure and ground state.", "The crystal's relaxation began in space group R-3m with 18 atoms in the primitive cell, and didn't keep that symmetry.", "Against the structure on which the magnetic orders were first compared, the lowest one's relaxation strains the crystal by up to 1.4% and shifts atoms by up to 0.73 Å.", "Spin–orbit coupling takes the ground state's density of states at the Fermi level from 0.25 to 0.34 per eV per atom."]}, "run_times": {"this_property": ["Our DFT code, r²SCAN single point with Bader charges (36 atoms, 256 k-points, spin-polarised): 8.9 min on 16 vCPUs (Intel Xeon)."]}}